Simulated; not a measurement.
{"material": "amorphous In₆₉Sn₂₁Zn₁₀ oxide", "nominal_atomic_percent": {"In": 27.01, "O": 60.86, "Sn": 8.22, "Zn": 3.91}, "how_its_cells_were_made": "The learned potential PET-MAD-S 1.6 cooled 6 melts of about 99 atoms (starting temperature 3300 to 4000 K) at 73 to 250 K/ps, with its pressure corrected to DFT's, to 45% of their starting temperature, and then to 300 K in a few ps. VASP, in r²SCAN+rVV10 without spin, then relaxed each glass's atoms and volume at 0 K. Springs kept the hot anions from pairing. So fast a quench leaves more disorder than a real glass has, and the composition may really crystallise or unmix.", "cell": "Number 3 of 6. One cell's values scatter about the glass's.", "atoms_in_the_cell": {"In": 26, "O": 59, "Sn": 8, "Zn": 4}, "structure": {"method": "A learned potential's quench, last relaxed in r²SCAN+rVV10 by our DFT code.", "cubic_cell_side_angstrom": 10.788, "positions_angstrom": {"In": [[6.06, 4.77, 0.73], [5.5, 7.86, 3.38], [1.83, 4.76, 1.41], [8.89, 8.44, 1.88], [2.04, 6.99, 9.1], [1.01, 8.35, 3.04], [2.39, 6.96, 5.41], [3.48, 10.23, 3.3], [4.34, 1.97, 0.65], [9.82, 7.97, 8.53], [1.51, 9.73, 0.15], [4.48, 8.87, 6.49], [7.56, 0.12, 7.22], [7.1, 2.45, 9.5], [1.26, 9.78, 6.99], [1.62, 1.89, 9.58], [6.48, 0.2, 3.99], [10.32, 1.93, 7.0], [4.46, 10.19, 9.3], [9.45, 5.54, 0.04], [7.21, 3.21, 6.11], [4.33, 1.72, 6.73], [4.5, 3.22, 3.88], [9.54, 0.31, 9.88], [9.08, 2.64, 1.96], [7.37, 5.67, 8.4]], "O": [[5.02, 9.67, 4.62], [0.19, 0.25, 5.67], [10.58, 4.13, 1.0], [4.49, 3.71, 1.93], [0.01, 6.14, 9.18], [10.38, 8.24, 6.55], [9.59, 6.18, 4.62], [5.28, 0.62, 2.1], [8.66, 4.36, 7.16], [5.55, 6.45, 1.84], [8.6, 9.68, 8.52], [7.46, 4.0, 2.03], [1.59, 3.69, 3.16], [8.12, 1.54, 0.41], [8.12, 0.86, 3.02], [8.58, 1.59, 5.75], [0.72, 3.09, 5.7], [9.39, 3.81, 3.77], [0.56, 0.58, 8.27], [3.23, 8.54, 10.04], [3.15, 1.49, 3.57], [3.48, 10.64, 7.21], [5.42, 6.2, 9.89], [2.17, 8.97, 4.65], [5.25, 3.38, 10.13], [5.75, 9.01, 10.76], [7.52, 7.15, 6.84], [3.15, 2.59, 8.22], [8.46, 9.68, 0.3], [10.52, 1.44, 2.99], [7.94, 9.86, 5.38], [6.28, 1.8, 7.56], [8.72, 6.42, 1.81], [1.06, 5.53, 6.21], [1.45, 6.29, 3.56], [9.81, 9.02, 3.74], [0.38, 0.8, 0.21], [2.72, 6.18, 0.28], [3.09, 0.48, 10.4], [6.95, 9.27, 2.53], [7.81, 4.41, 10.05], [5.89, 4.66, 7.35], [0.59, 3.39, 8.36], [5.86, 0.77, 10.17], [5.91, 9.46, 7.9], [8.74, 1.6, 8.46], [7.27, 7.12, 4.16], [8.32, 7.09, 9.68], [5.67, 1.84, 5.0], [3.78, 8.42, 2.21], [0.82, 8.84, 9.11], [2.61, 8.06, 7.2], [2.27, 2.71, 0.73], [6.52, 4.53, 4.6], [2.94, 5.39, 8.12], [1.75, 10.43, 2.17], [4.53, 7.07, 5.27], [0.2, 8.28, 1.16], [3.65, 3.55, 5.74]], "Sn": [[8.77, 7.89, 5.39], [0.29, 4.68, 4.44], [4.43, 7.44, 0.48], [2.12, 3.9, 7.03], [6.81, 10.64, 0.96], [1.54, 1.72, 2.4], [9.53, 0.26, 4.35], [8.06, 5.33, 3.44]], "Zn": [[4.54, 4.67, 8.83], [10.33, 4.94, 7.74], [6.04, 6.0, 5.86], [7.12, 8.62, 9.44]]}}, "density": {"method": "The volume that VASP's r²SCAN+rVV10 gave after the learned potential's quench.", "known_error": "It was 4% from the measured density (root mean square) in 45 oxide glasses and dense films.", "g_per_cm3": 6.8}, "thermal_conductivity": {"method": "Calculated by the harmonic theory of Allen and Feldman, in r²SCAN+rVV10 without spin, by our plane-wave PAW DFT code. That relaxed the cell's atoms again at its volume, to 0.003 eV/Å, and found its force constants by perturbation theory, at 500 eV and Γ. They were interpolated to 4×4×4 wavevectors, with the long-ranged forces of the Born charges. A mode's diffusivity sums its couplings to the others by the heat flux, and we gave that sum's delta function a Gaussian's standard deviation of 1 meV, which is four spacings of the lower half of the modes. The modes have Bose–Einstein statistics, and the structure is frozen at every temperature. Anharmonicity, the long free paths of sound waves, any electrons' heat and a film's interfaces are left out.", "known_error": "It usually reads low, and it failed its check on films. For about 55 bulk oxide glasses at room temperature, it gave a median 0.8 of the measured value, and 0.65 to 1.1 for eight in ten. About a quarter of those were measured as diffusivities, which we multiplied by our own heat capacities. For 19 oxide and nitride films the median was 0.8 too, but that range was 0.5 to 1.6, and it predicted the changes between one laboratory's films no better than assuming none. In–Zn and In–Ga–Zn oxides read 0.45 to 0.75, and no oxide of Hf or Zr could be checked. Other temperatures are nearly unchecked, and the cold values can be much lower still, as Si₃N₄'s was at 100 K.", "at_300_k_w_per_m_k": 0.826, "along_x_y_and_z_at_300_k_w_per_m_k": [0.777, 0.858, 0.842], "by_temperature_w_per_m_k": {"100 K": 0.448, "150 K": 0.597, "200 K": 0.702, "250 K": 0.775, "300 K": 0.826, "400 K": 0.887, "500 K": 0.919, "600 K": 0.939}}, "dielectric_response": {"method": "Perturbation theory in r²SCAN+rVV10 by our DFT code, on a shifted 2×2×2 mesh, with the ions' part from the harmonic modes at Γ. One soft mode can dominate that part in a cell.", "known_error": "These weren't themselves checked against measurements. In 356 oxide cells both constants were a median 2% above those of a method in VASP, whose static constant erred by about 25% against measured oxides. That one was 1.6 to 1.8 times too high for five of nine films with much La or Zr, and only 0.4 to 0.6 of the four highest measured constants, those of Nb₂O₅, SrTa₂O₆, LaLuO₃ and a bismuth borate.", "electronic_dielectric_constant": 4.44, "static_dielectric_constant": 15.9, "mean_born_charges_e": {"In": 3.27, "O": -2.14, "Sn": 4.06, "Zn": 2.18}}, "notes_on_the_results": {"remarks": ["1 of the 6 melts showed Bragg peaks at first, and ended amorphous only when cooled again, faster."]}, "run_times": ["r²SCAN+rVV10 relaxation, perturbation theory with a field and Allen–Feldman sums in our DFT code (97 atoms): 642 s on 16 vCPUs (AMD EPYC)."]}